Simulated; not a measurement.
{"formula": "AgAl3As2Te2", "space_group": "P-4m2", "property": "Seebeck coefficient against doping and temperature", "of": {"carriers": "electrons"}, "method": {"name": "Boltzmann equation at a constant relaxation time, on HSE06's bands with spin–orbit coupling, as our own script fitted them to its levels and r²SCAN's", "program": "The DFT code and BoltzTraP2 26.3.1", "known_error": "In our only tests with gaps over 1 eV in r²SCAN, on three oxides and TiCoSb, whose gaps reach 2.2 eV, it fell short of all 14 measured coefficients, typically by a third. Our checks add no k-points between the lines that a note describes, so a value can occasionally be off by several times what they show, above all where many bands cross near an edge, as in a supercell."}, "notes": ["Each mass is that of one parabolic band with as many electrons and the same conductivity or Seebeck coefficient.", "While one sign of carrier conducts, the coefficient depends on how the relaxation time changes with energy, and not on its length. The second set of values has scattering in proportion to the density of states, which in doped crystals missed measurements by more, nearly always falling short, and sometimes had the wrong sign.", "Doping only moves the Fermi level in the static crystal's bands, which is crude at 10²¹ per cm³. Phonon drag and polarons are left out, and whether the crystal can be so doped or so heated isn't calculated.", "The remaining notes are on the crystal's structure and ground state.", "r²SCAN+rVV10 puts Cu's and Ag's filled d levels too high, so such a compound's gap is typically 0.6 to 1.1 eV too narrow, and can close."], "caution": "Some of these results are doubtful; see the notes after them.", "structure": {"cell": {"a": 4.123, "c": 12.369}, "sites": [["Ag", "1a", 0, 0, 0], ["Al", "1d", 0, 0, 0.5], ["Al", "2f", 0.5, 0.5, 0.2775], ["As", "2g", 0, 0.5, 0.3886], ["Te", "2g", 0, 0.5, 0.8522]], "relaxed_in": "r²SCAN+rVV10", "starting_structure": "a calculated one, made by putting other elements into a structure from the Materials Project or the Crystallography Open Database and relaxing it with the learned potential PET-OMat"}, "values": {"net_doping_per_cm3": [1e+18, 1e+19, 1e+20, 1e+21], "seebeck_coefficient_microvolt_per_K": {"300 K": [-435, -239, -66, -42], "600 K": [-509, -312, -132, -80], "900 K": [-574, -377, -199, -113]}, "seebeck_coefficient_with_scattering_by_density_of_states_microvolt_per_K": {"300 K": [-414, -221, -51, -9], "600 K": [-480, -283, -91, -14], "900 K": [-518, -320, -126, -23]}, "seebeck_coefficient_by_axis_microvolt_per_K": {"a": {"300 K": [-436, -240, -66, -40], "600 K": [-508, -311, -129, -77], "900 K": [-568, -372, -191, -110]}, "c": {"300 K": [null, null, null, -51], "600 K": [null, null, -383, -95], "900 K": [-801, -604, -400, -129]}}, "conductivity_over_relaxation_time_1e18_per_ohm_m_s": {"300 K": [0.068, 0.68, 6.1, 54], "600 K": [0.063, 0.63, 5.8, 53], "900 K": [0.059, 0.59, 5.6, 52]}, "conductivity_over_relaxation_time_by_axis_1e18_per_ohm_m_s": {"a": {"300 K": [0.1, 1.0, 9.1, 69], "600 K": [0.094, 0.93, 8.6, 69], "900 K": [0.087, 0.86, 8.2, 68]}, "c": {"300 K": [null, null, null, 23], "600 K": [null, null, 0.23, 21], "900 K": [0.0042, 0.043, 0.61, 20]}}, "undoped_seebeck_coefficient_microvolt_per_K": {"900 K": -195}, "undoped_seebeck_coefficient_with_scattering_by_density_of_states_microvolt_per_K": {"900 K": -732}, "undoped_seebeck_coefficient_by_axis_microvolt_per_K": {"a": {"900 K": -194}, "c": {"900 K": -223}}, "undoped_conductivity_over_relaxation_time_1e18_per_ohm_m_s": {"900 K": 0.0013}, "undoped_conductivity_over_relaxation_time_by_axis_1e18_per_ohm_m_s": {"a": {"900 K": 0.0019}, "c": {"900 K": 0.0001}}, "undoped_carriers_of_each_sign_per_cm3": {"900 K": 1.4e+16}, "fermi_level_above_the_conduction_band_bottom_eV": {"300 K": [-0.07, -0.01, 0.11, 0.46], "600 K": [-0.19, -0.07, 0.1, 0.45], "900 K": [-0.33, -0.15, 0.06, 0.42]}, "conductivity_mass_in_electron_masses": {"300 K": [0.41, 0.42, 0.47, 0.52], "600 K": [0.45, 0.45, 0.48, 0.53], "900 K": [0.48, 0.48, 0.5, 0.54]}, "seebeck_mass_in_electron_masses": {"300 K": [0.64, 0.62, 0.49, 1.4], "600 K": [0.57, 0.56, 0.55, 1.4], "900 K": [0.62, 0.63, 0.68, 1.4]}, "highest_power_factor_over_relaxation_time_1e10_W_per_m_K2_s": {"300 K": 9.3, "600 K": 34, "900 K": 66}, "doping_at_that_power_factor_per_cm3": {"300 K": 1e+21, "600 K": 1e+21, "900 K": 1e+21}, "seebeck_coefficient_at_that_power_factor_microvolt_per_K": {"300 K": -42, "600 K": -80, "900 K": -113}, "with_a_coefficient_of_at_least_100_microvolt_per_K": {"highest_power_factor_over_relaxation_time_1e10_W_per_m_K2_s": {"300 K": 4.4, "600 K": 12}, "doping_at_that_power_factor_per_cm3": {"300 K": 2e+19, "600 K": 2e+20}, "seebeck_coefficient_at_that_power_factor_microvolt_per_K": {"300 K": -166, "600 K": -100}}, "gap_of_these_bands_eV": 1.46}, "ground_state": {"method": "r²SCAN+rVV10", "program": "dft", "energy_above_hull_meV_per_atom": 32, "magnetic_order": "none"}, "notes_on_the_results": {"notes": ["The bands are r²SCAN's, corrected by a fit to HSE06's own levels at 54 k-points. Near the edges the fit misses a point that is left out of it by about 1 meV, on average.", "The bands have a gap of 1.46 eV, against a gap of 1.13 eV in r²SCAN with spin–orbit coupling.", "The sums count the calculated bands' states within 1.2 eV of the band edges, with BoltzTraP2's limit on the Fermi function's argument (fd._FD_XMAX) set to 60. For the second set, our script finds the mean squared velocity at each energy in bins of 0.005 meV, on up to eight randomly shifted k-meshes.", "BoltzTraP2 interpolated the bands from 461 k-points that symmetry leaves distinct, and misses further points near the edges by about 1 meV. The crystal's lattice planes lie up to 12.4 Å apart, so each k-point near a band edge was put on a line of 12 across the zone, at right angles to those planes. As a check, the sums were repeated with lines of half as many, and with a Fourier series that is smoother from one line to the next, each time with other random shifts. That changes the given tables of Seebeck coefficients and conductivities by 2% or less, with a coefficient's size taken as at least 86 μV/K and at most 500. The values along an axis are null wherever it conducts under 2% as well as the best, since the fit's errors of a few meV can exceed the bands' own dispersion along it.", "The undoped values hang on the gap, and the coefficient above all on the assumption that electrons and holes have the same relaxation time. At 900 K they hold only for a perfect crystal, since a real one's defects can outnumber so few carriers. At 300 and 600 K so few carriers cross the gap that they aren't given.", "The values without an axis are for grains of all orientations side by side. It can conduct under 5% as well along c as it does at best, so the coefficient there is of little use, and a few carriers of the other sign can set it.", "The highest power factor is sought among the dopings of 10¹⁷ to 10²¹ per cm³ that give the coefficient the carriers' own sign, and leave the Fermi level within 0.5 eV of the gap. At 300, 600 and 900 K it is still rising at one of those limits. At 300 and 600 K its coefficient is under 100 μV/K in size, so the carriers' own conduction of heat would leave a poor thermoelectric."]}, "run_times": {"this_property": ["r²SCAN single point, 2 runs (8 atoms): 10 s (50 k-points) and 10 s (243 k-points) on 4 vCPUs.", "r²SCAN single point with band energies, 2 runs (8 atoms, 50 k-points): 9 s (bands at 10 k-points) and 12 s (bands at 42 k-points) on 4 vCPUs (AMD EPYC).", "r²SCAN+SOC single point with band energies, 5 runs (8 atoms, 50 k-points): from 21 s (bands at 30 k-points) to 45 s (bands at 121 k-points) on 16 vCPUs, summing to 2.8 min.", "r²SCAN+SOC single point with band energies (8 atoms, 50 k-points, bands at 6 k-points): 26 s on 4 vCPUs (AMD EPYC).", "Gaussian-process model of a hybrid's correction to the bands, 3 runs: 2 s each on 4 vCPUs (AMD EPYC), summing to 6 s.", "HSE06+SOC single point with band energies, 2 runs (8 atoms, 16 k-points, light settings): 3.3 min (bands at 20 k-points) and 4.1 min (bands at 28 k-points) on 16 vCPUs (AMD EPYC).", "BoltzTraP2, band interpolation and Boltzmann transport, 3 runs (8 atoms, 14 bands): from 16 s (395 irreducible k-points) to 18 s (461 irreducible k-points) on 4 vCPUs (AMD EPYC), summing to 51 s.", "Together these used 2.9 vCPU-hours."]}}